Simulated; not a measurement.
{"kind": "a ferroelectric domain wall in a random alloy", "material": "LiNb₀.₅₀₀Ta₀.₅₀₀O₃", "phase": "the lithium niobate structure (R3c, on hexagonal axes), whose non-polar parent is R-3c", "condition": "on its own relaxed lattice", "wall": "180° wall on (11-20), the Y wall", "method": "Plane-wave PAW DFT at 0 K, with no applied field and no zero-point energy, in the DFT code, whose builds are named with the runs below. The main method is r²SCAN+rVV10, on whose forces the structures were relaxed. The periodic cell has 220 sites and two walls, and is 28 Å long. It holds one random arrangement (number 1), with the guests spread evenly over the planes, and its lattice is the single domain's, relaxed in the host's shape. The wall's energy is the mean of four walls, from two cells in which the domains have changed places, so that the alloy's local preference for either domain cancels. One wall was then put at four places, 2.6 Å apart, which climbing elastic bands join. The learned potential PET-MAD proposed starts and steps. It relaxed 6 shaken copies of each single domain, 11 of each place of the wall and several starting paths for each band, and DFT tried the lowest. A copy of a single domain in which a row had reversed wasn't counted, though in a rich alloy one can be lower. The values in r²SCAN, PBEsol, LDA and HSE06 are single points on the main method's structures, stretched as each one's lattice of the pure host is, which tend to agree better than separate relaxations would. In a rich alloy the pure host's stretch leaves the other methods under stress. The DFT code's energies are on a shifted 2×2×1 k-mesh, at a cutoff of 540 eV (510 in HSE06). Its search for lower electronic states was on for each of those points, which were closed shells, without spin.", "numerical_checks": "One arrangement in a small cell is only a sample. Along one series of AlScN the wall's energy strayed from a smooth trend by up to about 20%. Barriers hold only for the cell that is named, since in AlN eight lone defects' effects on one changed by 100% of their mean size, on average, in a cell of twice the area.", "series": ["The 180° wall on (11-20), the Y wall, in LiNbO₃ alloyed with Ta, in arrangement 1, changing the share of its Nb that is replaced", "The 180° wall on (11-20), the Y wall, in LiNbO₃ with about 50% of its Nb replaced, in arrangement 1, changing the guests"], "lab_check": "No measured barrier or binding energy was found, nor any directly measured wall energy, so those are unchecked. The main method met all three marks on walls' structure, which were set beforehand. Across LiNbO₃'s Y wall Nb's shift changes by 55.5 pm, against an imaged 55 (1% more), and goes from −90% to +90% in 4.8 Å, against 2.6 to 5.2 (arXiv:1807.06525). The Y wall is 11% lower than the X wall, and is the one that real domains favour (as quoted in arXiv:1611.02059).", "wall_energy_mJ_per_m2": {"r²SCAN+rVV10": 125, "r²SCAN": 124, "PBEsol": 102, "LDA": 91, "HSE06": 121}, "mean_barrier_of_the_three_steps_in_both_directions_mJ_per_m2": {"r²SCAN+rVV10": 31, "r²SCAN": 28, "PBEsol": 25, "LDA": 29, "HSE06": 25}, "agreement": "The methods agree on the sign of the wall's energy, and span 27% of the largest value. The methods agree on the sign of the mean barrier to one step of the wall, and span 19% of the largest value.", "frame": "The wall lies in the xy plane, with the domain A above it and B below, and a step moves it upwards, so that B grows. From the non-polar parent, A's cations are shifted against its anions towards +x, and B's towards −x, and at a 90° wall both towards +z as well. A row is a line of atoms along x.", "steps": [{"band": 1, "cations_in_the_rows_that_reverse": {"Li": 4, "Nb": 2, "Ta": 2}, "barrier_upwards_and_downwards_eV": {"r²SCAN+rVV10": [0.154, 0.155], "r²SCAN": [0.14, 0.141], "PBEsol": [0.127, 0.127], "LDA": [0.143, 0.144], "HSE06": [0.125, 0.126]}}, {"band": 2, "cations_in_the_rows_that_reverse": {"Li": 4, "Nb": 2, "Ta": 2}, "barrier_upwards_and_downwards_eV": {"r²SCAN+rVV10": [0.161, 0.158], "r²SCAN": [0.148, 0.145], "PBEsol": [0.133, 0.131], "LDA": [0.147, 0.145], "HSE06": [0.135, 0.131]}}, {"band": 3, "cations_in_the_rows_that_reverse": {"Li": 4, "Nb": 2, "Ta": 2}, "barrier_upwards_and_downwards_eV": {"r²SCAN+rVV10": [0.16, 0.156], "r²SCAN": [0.147, 0.143], "PBEsol": [0.13, 0.127], "LDA": [0.145, 0.141], "HSE06": [0.131, 0.126]}}], "in_r²SCAN+rVV10": {"lattice_Å": {"a": 5.116, "c": 13.8}, "shift_between_the_domains_as_a_share_of_the_pure_host's": 0.905, "wall's_area_in_the_cell_Å2": 81.5, "pure_host's_wall_energy_mJ_per_m2": 174, "bonds_and_charges": {"about": "An ion's neighbours are the counter-ions within 1.27 times the mean of its three shortest bonds.", "in_a_single_domain": {"O": {"least_and_most_Bader_charge": [-1.32, -1.25]}, "Li": {"ions_by_number_of_neighbours": {"6": 44}, "shortest_mean_longest_bond_Å": [2.007, 2.137, 2.282], "least_and_most_Bader_charge": [0.9, 0.9]}, "Nb": {"ions_by_number_of_neighbours": {"6": 22}, "shortest_mean_longest_bond_Å": [1.871, 1.998, 2.136], "least_and_most_Bader_charge": [2.88, 2.9]}, "Ta": {"ions_by_number_of_neighbours": {"6": 22}, "shortest_mean_longest_bond_Å": [1.888, 1.993, 2.099], "least_and_most_Bader_charge": [3.03, 3.04]}}, "within_2.9_Å_of_the_walls": {"O": {"least_and_most_Bader_charge": [-1.36, -1.23]}, "Li": {"ions_by_number_of_neighbours": {"6": 16}, "shortest_mean_longest_bond_Å": [1.977, 2.152, 2.448], "least_and_most_Bader_charge": [0.9, 0.9]}, "Nb": {"ions_by_number_of_neighbours": {"6": 8}, "shortest_mean_longest_bond_Å": [1.894, 1.989, 2.099], "least_and_most_Bader_charge": [2.9, 2.91]}, "Ta": {"ions_by_number_of_neighbours": {"6": 8}, "shortest_mean_longest_bond_Å": [1.912, 1.985, 2.069], "least_and_most_Bader_charge": [3.05, 3.05]}}}}, "gap_on_the_k-mesh,_which_misses_Γ,_in_a_single_domain_and_with_the_walls_eV": {"r²SCAN+rVV10": [4.1, 3.75], "HSE06": [5.12, 4.76]}, "structure_in_r²SCAN+rVV10": {"about": "The atoms within 2.9 Å of the plane where the domains were joined, in Å.", "cell": [[9.2, 2.954, 0.0], [-9.2, 5.907, 0.0], [4.594, 1.482, 28.129]], "atoms": ["O -1.242 5.680 -2.826", "O 3.364 2.717 -2.828", "O -3.546 7.170 -2.271", "O 1.036 7.520 -2.215", "O 1.059 4.220 -2.269", "O 5.633 4.557 -2.216", "O -3.552 4.316 -1.947", "O 1.038 1.365 -1.946", "Li -6.550 5.864 -1.311", "Li 0.430 5.864 -1.322", "Nb -0.291 -0.068 -1.274", "Ta -2.575 5.823 -1.288", "Li -1.950 2.908 -1.299", "Li 5.006 2.902 -1.316", "Nb -4.900 2.903 -1.246", "Ta 2.036 2.865 -1.306", "O -1.271 7.281 -0.641", "O 3.336 4.330 -0.641", "O -1.363 4.546 -0.302", "O -5.971 4.221 -0.339", "O 3.226 1.592 -0.301", "O -1.366 1.258 -0.344", "O -8.246 5.655 0.306", "O -3.641 5.991 0.334", "O -3.642 2.706 0.292", "O 0.963 3.048 0.328", "O 0.864 5.881 0.638", "O 5.453 2.922 0.631", "Li -0.814 7.300 1.308", "Li -3.091 4.339 1.312", "Nb 4.487 1.411 1.266", "Ta 2.162 7.336 1.292", "Li 3.807 4.339 1.315", "Li 1.550 1.395 1.284", "Ta -0.117 4.355 1.252", "Nb 6.788 4.371 1.294", "O -6.049 5.883 1.944", "O -1.436 2.931 1.935", "O 3.149 5.990 2.266", "O -1.430 5.634 2.213", "O 7.739 3.032 2.256", "O 3.161 2.687 2.214", "O 0.838 7.470 2.833", "O 5.439 4.528 2.825"]}, "run_times": ["r²SCAN+rVV10 relaxation of the unit cell, with starts or steps proposed by the learned potential PET-MAD, and its Berry phases (10 atoms): 77 s on 8 vCPUs (AMD EPYC).", "r²SCAN+rVV10 relaxations and elastic bands of a clean wall in the DFT code, with starts or steps proposed by the learned potential PET-MAD (110 atoms): 1,343 s on 8 vCPUs (AMD EPYC).", "r²SCAN+rVV10 single points, with a search for lower electronic states, 2 runs (110 to 220 atoms): 279 to 3,151 s each on 16 vCPUs (AMD EPYC, Intel Xeon).", "r²SCAN+rVV10 relaxations of the alloy's two single domains, in the DFT code, with starts or steps proposed by the learned potential PET-MAD (220 atoms): 582 s on 16 vCPUs (AMD EPYC).", "r²SCAN+rVV10 relaxations of the alloy with the wall at one place, in the DFT code, with starts or steps proposed by the learned potential PET-MAD, 5 runs (220 atoms): 270 to 761 s each on 16 vCPUs (AMD EPYC, Intel Xeon).", "r²SCAN+rVV10 elastic bands of one step of the wall, in the DFT code, with starts or steps proposed by the learned potential PET-MAD, 3 runs (220 atoms): 1,733 to 2,027 s each on 16 vCPUs (AMD EPYC, Intel Xeon).", "r²SCAN relaxation of the unit cell, with starts or steps proposed by the learned potential PET-MAD, and its Berry phases (10 atoms): 94 s on 8 vCPUs (AMD EPYC).", "r²SCAN single points, with a search for lower electronic states (220 atoms): 2,096 s on 16 vCPUs (AMD EPYC).", "PBEsol relaxation of the unit cell, with starts or steps proposed by the learned potential PET-MAD, and its Berry phases (10 atoms): 50 s on 8 vCPUs (AMD EPYC).", "PBEsol single points, with a search for lower electronic states (220 atoms): 575 s on 16 vCPUs (Intel Xeon 6975P-C).", "LDA relaxation of the unit cell, with starts or steps proposed by the learned potential PET-MAD, and its Berry phases (10 atoms): 43 s on 8 vCPUs (AMD EPYC).", "LDA single points, with a search for lower electronic states (220 atoms): 413 s on 16 vCPUs (Intel Xeon).", "HSE06 relaxation of the unit cell, with starts or steps proposed by the learned potential PET-MAD (10 atoms): 138 s on 8 vCPUs (AMD EPYC).", "HSE06 single points, with a search for lower electronic states (220 atoms): 209 s on one H100."]}